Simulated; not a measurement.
{"formula": "SrSn2Se3", "space_group": "Immm", "property": "infrared spectrum", "method": {"name": "r²SCAN+rVV10, from the harmonic vibrations at Γ and the Born charges, with the response to a field in r²SCAN", "program": "dft", "known_error": "In our tests of r²SCAN on 200 measured infrared and Raman lines of 41 crystals, half of the frequencies were within 1.6% and nine in ten within 7%, soft ones worst, but no intensity was compared with a measurement."}, "notes": ["By symmetry, the optical modes are 2Ag + 2B2g + 2B3g, seen in Raman spectra alone; and 3B1u + 3B2u + 3B3u, seen in infrared spectra alone.", "Only a few kinds of bond are examined in naming a mode's motion, so it may also stretch others.", "The lines are at their harmonic, transverse frequencies, and a negative one is imaginary. Stability away from Γ wasn't calculated. Intensities are areas, averaged over directions and for a mole of the formula as it's written. A relative one has the largest as 100, and is null where symmetry forbids the line. Brackets give the direction of the field that is absorbed. Only the main shares of the kinetic energy are given.", "The values leave out spin–orbit coupling."], "caution": "Some of these results are doubtful; see the notes after them.", "values": {"infrared_active_lines": 9, "strongest_line_cm-1": null, "as_calculated_for_the_unstable_structure": {"strongest_line_cm-1": null, "its_intensity_km_per_mol": null, "total_intensity_km_per_mol": 3435, "highest_polar_longitudinal_frequency_cm-1": 186, "lines": [{"frequency_cm-1": -52, "symmetry": "B2u (∥ b)", "relative_intensity": 100, "raman_active": false, "kinetic_energy": "Se 67%, Sn 33%"}, {"frequency_cm-1": -43, "symmetry": "B3g", "relative_intensity": null, "raman_active": true, "kinetic_energy": "Se 64%, Sn 36%"}, {"frequency_cm-1": 23, "symmetry": "B3u (∥ a)", "relative_intensity": 59, "raman_active": false, "kinetic_energy": "Sn 57%, Se 34%"}, {"frequency_cm-1": 53, "symmetry": "B2g", "relative_intensity": null, "raman_active": true, "kinetic_energy": "Sn 100%"}, {"frequency_cm-1": 68, "symmetry": "B3g", "relative_intensity": null, "raman_active": true, "kinetic_energy": "Sn 64%, Se 36%"}, {"frequency_cm-1": 72, "symmetry": "B2u (∥ b)", "relative_intensity": 0, "raman_active": false, "kinetic_energy": "Sr 39%, Se 36%, Sn 25%"}, {"frequency_cm-1": 82, "symmetry": "B1u (∥ c)", "relative_intensity": 55, "raman_active": false, "kinetic_energy": "Se 56%, Sn 43%"}, {"frequency_cm-1": 90, "symmetry": "B3u (∥ a)", "relative_intensity": 9, "raman_active": false, "kinetic_energy": "Se 68%, Sr 31%"}, {"frequency_cm-1": 106, "symmetry": "Ag", "relative_intensity": null, "raman_active": true, "kinetic_energy": "Sn 96%"}, {"frequency_cm-1": 112, "symmetry": "B1u (∥ c)", "relative_intensity": 0, "raman_active": false, "kinetic_energy": "Se 47%, Sr 39%"}, {"frequency_cm-1": 120, "symmetry": "B2g", "relative_intensity": null, "raman_active": true, "kinetic_energy": "Se 100%", "motion": "stretches Sr–Se"}, {"frequency_cm-1": 138, "symmetry": "Ag", "relative_intensity": null, "raman_active": true, "kinetic_energy": "Se 96%", "motion": "stretches Sr–Se"}, {"frequency_cm-1": 138, "symmetry": "B3u (∥ a)", "relative_intensity": 14, "raman_active": false, "kinetic_energy": "Se 56%, Sr 44%", "motion": "stretches Sr–Se"}, {"frequency_cm-1": 148, "symmetry": "B1u (∥ c)", "relative_intensity": 10, "raman_active": false, "kinetic_energy": "Se 54%, Sr 45%", "motion": "stretches Sr–Se"}, {"frequency_cm-1": 179, "symmetry": "B2u (∥ b)", "relative_intensity": 7, "raman_active": false, "kinetic_energy": "Se 55%, Sr 45%", "motion": "stretches Sr–Se"}]}}, "structure": {"cell": {"a": 4.309, "b": 6.078, "c": 12.957}, "sites": [["Sr", "2a", 0, 0, 0], ["Sn", "4i", 0, 0, 0.3343], ["Se", "2d", 0.5, 0, 0.5], ["Se", "4j", 0.5, 0, 0.1714]], "relaxed_in": "r²SCAN+rVV10", "starting_structure": "a calculated one from the Alexandria database"}, "ground_state": {"method": "r²SCAN+rVV10", "program": "dft", "energy_above_hull_meV_per_atom": 56, "magnetic_order": "none"}, "notes_on_the_results": {"notes": ["The mode at 52i cm⁻¹ would give the strongest line if its frequency were real. No line or strength counts as a value, since the structure is unstable.", "The Born charges, as means over directions and each element's atoms, are 2.25 for Sr, 4.97 for Sn and −4.06 for Se. A line's dipole needn't follow from the mean Born charges, since their principal values run from 1.77 to 2.95 for Sr and from −5.88 to −1.42 for Se.", "An imaginary frequency means that in r²SCAN+rVV10 the crystal would distort along that vibration. Moving the atoms along the vibration at 52i cm⁻¹ would lower the space group to Imm2.", "The remaining notes are on the crystal's structure and ground state.", "At its size, the gap in r²SCAN+rVV10 is typically 20 to 40% too narrow, by our tests, and can be under half the real one."]}, "run_times": {"this_property": ["r²SCAN+rVV10 finite-difference Γ-point phonons with their ground state (6 atoms, 135 k-points): 26 s on 16 vCPUs (AMD EPYC).", "r²SCAN DFPT permittivity and Born charges with their ground state (6 atoms, 135 k-points, 540-point k-mesh for the density and further k-points of its own for the field's response): 66 s on 16 vCPUs (AMD EPYC).", "Together these used 25 vCPU-minutes."]}}